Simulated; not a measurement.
{"conductor": "NiAl (CsCl type)", "boundary": "Σ3 (111)[1-10] symmetric tilt boundary", "disorientation_deg": 60.0, "guest": "Cu in place of Ni", "series": ["The resistance that guests add to the Σ3 (111)[1-10] symmetric tilt boundary of NiAl (CsCl type)", "The resistance that Cu adds to conductors' grain boundaries"], "method": "Landauer transmission at zero bias between two semi-infinite perfect crystals, from plane-wave PAW DFT in our DFT code, in r²SCAN, PBEsol and LAK (the meta-GGA of Lebeda, Aschebrock and Kümmel), all on one structure. The junction's potential comes from a slab of 61 atoms, with about 15 Å or more of each crystal, k-points that span 38 Å or more, a Gaussian smearing of 0.1 eV and no search for lower electronic states. Each crystal's potential comes from a bulk run of its own. The plane waves fade out smoothly around 480 eV in r²SCAN, 360 eV in PBEsol and 570 eV in LAK. The conductance per area, G, is averaged over the electrons' energies at 300 K, with the atoms at rest, and is summed over 1,149 inequivalent k-points in r²SCAN, which the program refined. With G₁ and G₂ the perfect crystals' ballistic conductances, the specific resistance is 1/G − (1/G₁ + 1/G₂)/2, a formula that takes the arriving electrons' directions to be randomised. 1 fΩ m² is 10⁻¹⁵ Ω m². Those sizes and methods are of the cell with 7.04 guests per nm². The clean boundary has the same cutoffs, in its own repeat.", "structure_found_by": "The clean boundary is flat, ordered and at 0 K. 665 trials on interatomic potentials, ranked by the learned potential PET-MAD, proposed its forms, at the crystal's own composition. r²SCAN relaxed the best in a periodic bicrystal, whose boundaries are about 14 Å apart, and this is the lowest that ended soundly, or the simplest that ties with it. It was then set between two perfect crystals at r²SCAN's lattice, which were held at the offset of that bicrystal's grains, and r²SCAN relaxed the 21 Å between them again, in a slab with about 7 Å or more of each. At 1.76 guests per nm², a learned potential proposed the guest's sites, r²SCAN relaxed 2 of them, and the lowest sound one was taken. Each denser cell starts from that site in a smaller repeat, with no new search, so it needn't be the lowest form at its coverage, and whether it would form wasn't calculated. Every cell was relaxed as a bicrystal with guests at one of its two boundaries, whose grains could part and slide, and then between perfect crystals as the clean one was. The guests are an ordered array, and not a random one. The dilute guest had no moment over 0.1 μB, so no cell has spin.", "tests": "On 15 ordered grain boundaries in 11 conductors, 25 Å of each crystal in the slab changed the resistance by at most 0.5%. Relaxing a region about 10 Å thicker around each of those boundaries changed its resistance by at most 2%. As a second code, SIESTA with TBtrans repeated 200 of our smaller ordered boundaries in PBEsol, on the same structures and by the same formula. Of those, 95 had a guest, and 183 were drawn at random. It gave no result on 2 more. Our DFT code's whole resistance differed from SIESTA's by a median 1.3%, and by at most 20%. In seven null tests, in which the guest was the host's own atom in a shaken supercell, the resistance came within 1.5% of the clean boundary's, and our margin for a real change is twice that. Without the refined run, what the guests add in the main method moved by a median 0.2% of the clean boundary's resistance, and by at most 3%, in 51 cells of 19 cases. A null test at copper's coherent twin was then 3.6% off, so without that run the margin is 7% at a boundary that reflects under a tenth.", "lab_check": "We found no usable measurement of what a known amount of an impurity adds to a boundary's resistance. On elemental metals' clean boundaries this method missed its lab check, as in earlier studies, since real polycrystals resisted up to several times as much.", "the_dilute_site": {"about": "In r²SCAN, PBEsol and RPBE, on r²SCAN's structures, scaled to each method's lattice, at a fixed length and at 0 K. A negative energy favours the boundary over the guest's lowest such site in the bulk. In 20 tests, twice the area moved such an energy by about 0.04 eV on average (3 to 6% of the mean size), and by 0.2 eV at most. The lab check above isn't of these energies.", "sort": "in place of Ni", "distance_from_the_boundary's_plane_A": 1.15, "segregation_energy_eV": {"r²SCAN": -0.21, "PBEsol": -0.21, "RPBE": -0.19}}, "by_coverage": [{"guests_per_nm2": 1.76, "guests'_spacing_along_their_rows_and_between_those_A": [8.1, 7.0], "doubts": ["Some of these results are doubtful; see the notes after them."], "results": {"r²SCAN": {"specific_resistance_fOhm_m2": 0.712, "conductance_per_fOhm_m2": 0.6107, "perfect_crystal's_ballistic_conductance_per_fOhm_m2": 1.08, "percent_of_channels_reflected": 43.5, "program's_estimate_of_the_k_sum's_error_in_the_conductance_percent": 0.7}, "PBEsol": {"specific_resistance_fOhm_m2": 0.692, "conductance_per_fOhm_m2": 0.6193, "perfect_crystal's_ballistic_conductance_per_fOhm_m2": 1.08, "percent_of_channels_reflected": 42.9, "program's_estimate_of_the_k_sum's_error_in_the_conductance_percent": 0.7}, "LAK": {"specific_resistance_fOhm_m2": 0.73, "conductance_per_fOhm_m2": 0.6035, "perfect_crystal's_ballistic_conductance_per_fOhm_m2": 1.08, "percent_of_channels_reflected": 44.0, "program's_estimate_of_the_k_sum's_error_in_the_conductance_percent": 0.7}}, "clean_boundary's_specific_resistance_fOhm_m2": {"r²SCAN": 0.7, "PBEsol": 0.679, "LAK": 0.718}, "added_resistance_fOhm_m2": {"r²SCAN": 0.013, "PBEsol": 0.013, "LAK": 0.012}, "added_as_percent_of_the_clean": {"r²SCAN": 2, "PBEsol": 2, "LAK": 2}, "agreement": "The change is within our margin of 3% in every method.", "in_r²SCAN": {"guest's_neighbours_within_1.25_times_its_shortest_bonds_A": {"Ni": [2.34, 2.72, 2.72, 2.72], "Al": [2.41, 2.46, 2.46, 2.46, 2.66, 2.66, 2.66]}, "widening_over_the_clean_boundary_A": 0.01, "grains'_slide_from_the_start_A": 0.0, "largest_change_in_a_distance_under_3.5_A_from_the_start_A": 0.0, "guest's_Bader_charge_e": -1.55}, "notes_on_the_results": {"doubts": ["In r²SCAN and PBEsol and LAK this cell or the clean one lacks the second, refined self-consistent run, so their difference is less sure."]}}, {"guests_per_nm2": 3.52, "guests'_spacing_along_their_rows_and_between_those_A": [4.0, 7.0], "doubts": ["Some of these results are doubtful; see the notes after them."], "results": {"r²SCAN": {"specific_resistance_fOhm_m2": 0.737, "conductance_per_fOhm_m2": 0.6014, "perfect_crystal's_ballistic_conductance_per_fOhm_m2": 1.08, "percent_of_channels_reflected": 44.3, "program's_estimate_of_the_k_sum's_error_in_the_conductance_percent": 0.7}, "PBEsol": {"specific_resistance_fOhm_m2": 0.716, "conductance_per_fOhm_m2": 0.6106, "perfect_crystal's_ballistic_conductance_per_fOhm_m2": 1.08, "percent_of_channels_reflected": 43.7, "program's_estimate_of_the_k_sum's_error_in_the_conductance_percent": 0.7}, "LAK": {"specific_resistance_fOhm_m2": 0.753, "conductance_per_fOhm_m2": 0.5953, "perfect_crystal's_ballistic_conductance_per_fOhm_m2": 1.08, "percent_of_channels_reflected": 44.8, "program's_estimate_of_the_k_sum's_error_in_the_conductance_percent": 0.7}}, "clean_boundary's_specific_resistance_fOhm_m2": {"r²SCAN": 0.7, "PBEsol": 0.679, "LAK": 0.718}, "added_resistance_fOhm_m2": {"r²SCAN": 0.037, "PBEsol": 0.036, "LAK": 0.035}, "added_as_percent_of_the_clean": {"r²SCAN": 5, "PBEsol": 5, "LAK": 5}, "agreement": "All 3 methods with a value have it raise the resistance, by 5%.", "in_r²SCAN": {"guest's_neighbours_within_1.25_times_its_shortest_bonds_A": {"Ni": [2.35, 2.72, 2.72, 2.74], "Al": [2.42, 2.45, 2.45, 2.47, 2.65, 2.65, 2.66]}, "widening_over_the_clean_boundary_A": 0.03, "grains'_slide_from_the_start_A": 0.01, "largest_change_in_a_distance_under_3.5_A_from_the_start_A": 0.05, "guest's_Bader_charge_e": -1.56}, "notes_on_the_results": {"doubts": ["In r²SCAN and PBEsol and LAK this cell or the clean one lacks the second, refined self-consistent run, so their difference is less sure."]}}, {"guests_per_nm2": 7.04, "guests'_spacing_along_their_rows_and_between_those_A": [4.0, 3.5], "doubts": ["Some of these results are doubtful; see the notes after them."], "results": {"r²SCAN": {"specific_resistance_fOhm_m2": 0.79, "conductance_per_fOhm_m2": 0.5824, "perfect_crystal's_ballistic_conductance_per_fOhm_m2": 1.08, "percent_of_channels_reflected": 46.0, "program's_estimate_of_the_k_sum's_error_in_the_conductance_percent": 0.6}, "PBEsol": {"specific_resistance_fOhm_m2": 0.771, "conductance_per_fOhm_m2": 0.5904, "perfect_crystal's_ballistic_conductance_per_fOhm_m2": 1.08, "percent_of_channels_reflected": 45.5, "program's_estimate_of_the_k_sum's_error_in_the_conductance_percent": 0.6}, "LAK": {"specific_resistance_fOhm_m2": 0.8, "conductance_per_fOhm_m2": 0.579, "perfect_crystal's_ballistic_conductance_per_fOhm_m2": 1.08, "percent_of_channels_reflected": 46.3, "program's_estimate_of_the_k_sum's_error_in_the_conductance_percent": 0.6}}, "clean_boundary's_specific_resistance_fOhm_m2": {"r²SCAN": 0.7, "PBEsol": 0.679, "LAK": 0.718}, "added_resistance_fOhm_m2": {"r²SCAN": 0.091, "PBEsol": 0.091, "LAK": 0.082}, "added_as_percent_of_the_clean": {"r²SCAN": 13, "PBEsol": 13, "LAK": 11}, "agreement": "All 3 methods with a value have it raise the resistance, by 11% to 13%.", "in_r²SCAN": {"guest's_neighbours_within_1.25_times_its_shortest_bonds_A": {"Ni": [2.36, 2.73, 2.73, 2.73], "Al": [2.44, 2.45, 2.45, 2.45, 2.63, 2.63, 2.63]}, "widening_over_the_clean_boundary_A": 0.08, "grains'_slide_from_the_start_A": 0.01, "largest_change_in_a_distance_under_3.5_A_from_the_start_A": 0.07, "guest's_Bader_charge_e": -1.58}, "notes_on_the_results": {"doubts": ["In r²SCAN and PBEsol and LAK this cell or the clean one lacks the second, refined self-consistent run, so their difference is less sure."]}}], "the_boundary": {"about": "In r²SCAN, for the clean boundary in the periodic bicrystal. A bond joins unlike atoms within 3.1 Å. An atom is disturbed if its neighbours lie, as a root mean square, over a tenth of the shortest bond from their places in either grain.", "lattice_constants_A": [2.864, 2.864, 2.864], "energy_J_m2": 0.834, "excess_volume_A3_per_A2": 0.34, "repeat's_area_A2": 14.2, "the_boundary's_plane_is": "a mirror", "disturbed_atoms_per_nm2": 35.2, "net_bonds_missing_per_nm2": 14.1, "shortest_distances_A": {"bicrystal": {"Al–Al": 2.83, "Al–Ni": 2.34, "Ni–Ni": 2.36}, "bulk": {"Al–Al": 2.86, "Al–Ni": 2.48, "Ni–Ni": 2.86}}}, "structure_at_7.04_guests_per_nm2": {"guest's_place_among_the_atoms_between_counted_from_0": 11, "repeat_in_the_plane_A": [[4.05, 0.0, 0.0], [2.025, 3.5074, 0.0]], "lower_crystal": {"fills_the_heights_below_A": 3.058, "vectors_A": [[-2.025, 3.5074, 0.0], [-4.05, 0.0, 0.0], [-2.025, 1.1691, 1.6534]], "atoms_A": [["Ni", 3.044, 1.759, 4.299], ["Al", 3.044, 1.759, 6.779]]}, "atoms_between_A": [["Al", 5.069, 2.928, 3.47], ["Ni", 3.044, 1.759, 4.302], ["Al", 1.019, 0.59, 5.122], ["Ni", 5.069, 2.929, 5.951], ["Al", 3.044, 1.76, 6.784], ["Ni", 1.019, 0.591, 7.584], ["Al", 5.069, 2.929, 8.456], ["Ni", 3.044, 1.76, 9.26], ["Al", 1.02, 0.591, 10.03], ["Ni", 5.07, 2.93, 11.053], ["Al", 3.045, 1.761, 11.727], ["Cu", 1.02, 0.592, 12.466], ["Al", 5.071, 2.93, 13.677], ["Ni", 1.021, 0.592, 14.83], ["Al", 3.046, 1.761, 15.406], ["Ni", 5.071, 2.931, 16.231], ["Al", 1.021, 0.593, 17.179], ["Ni", 3.046, 1.762, 17.924], ["Al", 5.071, 2.931, 18.773], ["Ni", 1.022, 0.593, 19.627], ["Al", 3.047, 1.762, 20.421], ["Ni", 5.072, 2.931, 21.268], ["Al", 1.022, 0.593, 22.088], ["Ni", 3.047, 1.763, 22.907], ["Al", 5.072, 2.932, 23.743]], "upper_crystal": {"fills_the_heights_above_A": 24.151, "vectors_A": [[2.025, -3.5074, 0.0], [4.05, 0.0, 0.0], [2.025, -1.1691, 1.6534]], "atoms_A": [["Ni", 3.047, 1.763, 17.95], ["Al", 3.047, 1.763, 20.431]]}}, "run_times": ["r²SCAN relaxation between two leads, in our DFT code, 2 runs (41 atoms): 14 to 112 s each on 16 vCPUs (AMD EPYC, Intel Xeon 6975P-C).", "r²SCAN relaxation of a bicrystal and its third vector, in our DFT code (128 atoms): 12 s on one H100.", "r²SCAN relaxation of a bicrystal and its third vector, in our DFT code (128 atoms): 12 s on 32 vCPUs (AMD EPYC).", "r²SCAN relaxation between two leads, in our DFT code, 2 runs (82 to 164 atoms): 54 to 108 s each on 32 vCPUs (AMD EPYC).", "r²SCAN transmission in our DFT code, 2 runs (122 to 244 atoms): 1,100 to 6,001 s each on 32 vCPUs (AMD EPYC, Intel Xeon).", "PBEsol transmission in our DFT code, 2 runs (122 to 244 atoms): 1,401 to 3,369 s each on 32 vCPUs (Intel Xeon).", "LAK transmission in our DFT code, 2 runs (122 to 244 atoms): 1,831 to 3,786 s each on 32 vCPUs (AMD EPYC, Intel Xeon).", "r²SCAN transmission in our DFT code, 2 runs (61 atoms): 159 to 1,159 s each on 16 vCPUs (Intel Xeon 6975P-C).", "PBEsol transmission in our DFT code, 2 runs (61 atoms): 201 to 1,722 s each on 16 vCPUs (Intel Xeon).", "LAK transmission in our DFT code, 2 runs (61 atoms): 148 to 1,562 s each on 16 vCPUs (AMD EPYC, Intel Xeon).", "r²SCAN relaxation of a bicrystal and its third vector, in our DFT code, 4 runs (32 to 64 atoms): 16 to 134 s each on 16 vCPUs (Intel Xeon, Intel Xeon 6975P-C)."]}